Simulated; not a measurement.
{"material": "amorphous Mg₀.₆P₀.₄O₁.₆ on monolayer WS₂", "family": "amorphous insulators on monolayer channels", "design": {"channel": "WS2", "host": "Mg", "guest": "P", "share": 0.4, "nitrogen": 0}, "what": "one cell of amorphous Mg₀.₆P₀.₄O₁.₆", "formula": "Mg27O72P18", "method": "Quenched from the melt with the learned potential PET-MAD, which also gave the vibrations, and relaxed with its cell in r²SCAN (our DFT code). The gap with vibrations is from one snapshot, so its difference from the gap at rest is noisy. A gap is at Γ. It passes over one filled level for every 20 anions, and up to as many empty ones that are spread over fewer than ten atoms. The optical permittivity is from r²SCAN in VASP.", "check_against_measurements": {"summary": "This method failed its check, against 20 barriers for holes by photoemission on MoS₂ and WS₂ of one or more layers. A change of insulator was 1.31 eV off (root mean square), where 0.5 was allowed and predicting no change gives 1.28. The values were 1.0 eV off, and the worst, one each of TiO₂ and ZnO, 2.5 eV. Three changes of channel on silica were 0.95 eV off, against 0.57. Six conduction edges by internal photoemission were from 0.4 eV too low to 1.4 eV too high. These figures are from before hydrogen was tethered to the anions in the melt. The channel's gap, which the barrier for electrons subtracts, is unchecked, as are the density, the permittivity and the bonds.", "properties": {}}, "caveats": ["By our own rule, a cell is partly crystallised if its cations' strongest Bragg peak is over half a perfect crystal's. Glassy ones have 0.15 to 0.4 of it, and some lie between.", "The hybrid's gaps of these glasses can miss those of real films by about 2 eV either way. Silica's is 9.9 eV against a measured 8.9 (Afanas'ev and Stesmans, 2000)."], "quench_ps": 13.8, "partly_crystallised": false, "density_g_cm3": 2.488, "optical_permittivity_zz": 2.262, "gap_ev": {"r2scan": 4.858, "hse06": 5.98, "dielectric_dependent_pbe0": 8.692, "dielectric_dependent_pbe0_with_vibrations": 8.454}, "cations": {"Mg": {"anions_around": 4.556, "median_bond_angstrom": 2.002}, "P": {"anions_around": 4.0, "median_bond_angstrom": 1.538}}, "largest_force_left_ev_angstrom": 0.023, "structure_from_learned_potential": {"lattice_angstrom": [[11.676, 0.0, 0.0], [0.0, 11.676, 0.0], [0.0, 0.0, 11.676]], "sites_fractional": [["O", 0.4669, 0.1996, 0.7019], ["O", 0.2827, 0.5037, 0.5659], ["O", 0.9219, 0.9911, 0.3232], ["O", 0.1443, 0.8898, 0.2457], ["O", 0.0572, 0.7094, 0.6159], ["O", 0.2116, 0.5416, 0.1565], ["O", 0.988, 0.6067, 0.9975], ["P", 0.9557, 0.6955, 0.9034], ["O", 0.689, 0.4641, 0.6939], ["O", 0.7574, 0.1245, 0.2816], ["O", 0.343, 0.1839, 0.8778], ["O", 0.2801, 0.8751, 0.0759], ["O", 0.7015, 0.9769, 0.9466], ["O", 0.3571, 0.8174, 0.8516], ["Mg", 0.3325, 0.2663, 0.5951], ["O", 0.334, 0.6152, 0.9957], ["P", 0.8364, 0.8909, 0.5958], ["Mg", 0.4367, 0.5121, 0.489], ["O", 0.8589, 0.7744, 0.9507], ["P", 0.0866, 0.8302, 0.5903], ["O", 0.9477, 0.7338, 0.2251], ["P", 0.257, 0.575, 0.2852], ["P", 0.5073, 0.2682, 0.3994], ["Mg", 0.7394, 0.2705, 0.3687], ["P", 0.2378, 0.95, 0.1713], ["O", 0.7987, 0.3598, 0.1079], ["Mg", 0.0282, 0.4401, 0.9734], ["O", 0.179, 0.2916, 0.5008], ["O", 0.9921, 0.444, 0.1468], ["Mg", 0.464, 0.4065, 0.2211], ["Mg", 0.6957, 0.4916, 0.0712], ["Mg", 0.9392, 0.6018, 0.6348], ["O", 0.5894, 0.3449, 0.328], ["O", 0.7954, 0.8289, 0.7008], ["P", 0.1096, 0.1819, 0.4785], ["P", 0.9463, 0.2645, 0.8375], ["Mg", 0.9175, 0.3374, 0.5674], ["O", 0.0062, 0.4667, 0.5825], ["O", 0.8718, 0.3626, 0.3115], ["O", 0.6037, 0.5301, 0.5019], ["P", 0.6057, 0.6636, 0.1913], ["O", 0.1427, 0.1326, 0.3608], ["Mg", 0.0405, 0.0951, 0.2159], ["O", 0.7351, 0.9137, 0.2255], ["O", 0.1449, 0.5564, 0.3501], ["Mg", 0.1386, 0.463, 0.4934], ["O", 0.5723, 0.8236, 0.5218], ["O", 0.2732, 0.37, 0.7281], ["O", 0.4287, 0.9637, 0.702], ["P", 0.4499, 0.8488, 0.7633], ["Mg", 0.7895, 0.5034, 0.8247], ["Mg", 0.8193, 0.1774, 0.0546], ["Mg", 0.6912, 0.7088, 0.4656], ["O", 0.5665, 0.8305, 0.8122], ["O", 0.4212, 0.6753, 0.4685], ["O", 0.5208, 0.9919, 0.0631], ["O", 0.3618, 0.8754, 0.4953], ["P", 0.4494, 0.7826, 0.5308], ["O", 0.375, 0.4181, 0.0827], ["O", 0.0699, 0.2734, 0.8832], ["Mg", 0.7295, 0.8469, 0.8523], ["Mg", 0.0286, 0.6044, 0.1758], ["O", 0.8772, 0.1766, 0.9004], ["O", 0.1284, 0.0937, 0.5769], ["O", 0.8058, 0.0169, 0.5904], ["O", 0.0602, 0.7616, 0.8668], ["Mg", 0.5652, 0.9068, 0.1954], ["Mg", 0.9557, 0.0922, 0.6191], ["O", 0.5801, 0.1734, 0.4544], ["O", 0.904, 0.3894, 0.8603], ["O", 0.4344, 0.511, 0.7102], ["O", 0.4477, 0.3406, 0.4925], ["O", 0.1987, 0.4449, 0.9695], ["P", 0.607, 0.0563, 0.9883], ["O", 0.9035, 0.6254, 0.8017], ["Mg", 0.0013, 0.8438, 0.3303], ["O", 0.8284, 0.8195, 0.4877], ["P", 0.9064, 0.3518, 0.1874], ["O", 0.6625, 0.5201, 0.9188], ["O", 0.759, 0.3725, 0.5163], ["P", 0.3047, 0.4968, 0.6972], ["O", 0.5164, 0.3138, 0.876], ["O", 0.3525, 0.4931, 0.3209], ["O", 0.7918, 0.5889, 0.5534], ["P", 0.4638, 0.2039, 0.8346], ["O", 0.5405, 0.0971, 0.8737], ["Mg", 0.5557, 0.4599, 0.8112], ["O", 0.1834, 0.8699, 0.6688], ["O", 0.6546, 0.1609, 0.0468], ["Mg", 0.2085, 0.7427, 0.7957], ["O", 0.5236, 0.7528, 0.1329], ["Mg", 0.2812, 0.9929, 0.6017], ["O", 0.961, 0.2353, 0.1579], ["O", 0.1154, 0.8479, 0.4635], ["O", 0.2926, 0.6976, 0.2757], ["O", 0.4247, 0.7563, 0.6641], ["O", 0.9791, 0.912, 0.6174], ["O", 0.9788, 0.2039, 0.4831], ["Mg", 0.2313, 0.3025, 0.8762], ["Mg", 0.5048, 0.0848, 0.5854], ["P", 0.2888, 0.5051, 0.0443], ["Mg", 0.3927, 0.7717, 0.0182], ["O", 0.7203, 0.6608, 0.1246], ["Mg", 0.3148, 0.1114, 0.35], ["O", 0.3538, 0.1135, 0.5155], ["O", 0.3382, 0.964, 0.2648], ["P", 0.7083, 0.4856, 0.5647], ["O", 0.6236, 0.7066, 0.312], ["O", 0.9404, 0.2372, 0.7075], ["O", 0.418, 0.2342, 0.3076], ["P", 0.8192, 0.0172, 0.2426], ["Mg", 0.2626, 0.8329, 0.3646], ["O", 0.5637, 0.539, 0.1785], ["O", 0.8807, 0.0316, 0.1258], ["Mg", 0.8314, 0.7891, 0.1246], ["O", 0.2337, 0.5831, 0.7614], ["O", 0.1895, 0.0663, 0.1387]]}, "structure_after_r2scan": {"lattice_angstrom": [[11.438, 0.552, -0.369], [0.552, 11.719, 0.119], [-0.369, 0.119, 11.822]], "sites_fractional": [["O", 0.4751, 0.1789, 0.6978], ["O", 0.2654, 0.503, 0.5548], ["O", 0.9205, 0.9818, 0.3426], ["O", 0.1545, 0.9163, 0.2496], ["O", 0.0489, 0.7078, 0.6028], ["O", 0.2072, 0.5307, 0.1492], ["O", 0.004, 0.5997, 0.9882], ["P", 0.961, 0.6917, 0.8956], ["O", 0.6945, 0.4694, 0.687], ["O", 0.7693, 0.1441, 0.2847], ["O", 0.3661, 0.1835, 0.8768], ["O", 0.2729, 0.8985, 0.0738], ["O", 0.7075, 0.9405, 0.9843], ["O", 0.3584, 0.8091, 0.8504], ["Mg", 0.3352, 0.2592, 0.5884], ["O", 0.3021, 0.6306, 0.9933], ["P", 0.8297, 0.9037, 0.596], ["Mg", 0.4272, 0.5079, 0.4938], ["O", 0.8634, 0.7721, 0.9438], ["P", 0.0845, 0.8236, 0.5781], ["O", 0.9477, 0.7491, 0.2004], ["P", 0.2409, 0.5663, 0.2787], ["P", 0.5065, 0.2552, 0.4021], ["Mg", 0.7626, 0.284, 0.3731], ["P", 0.255, 0.9615, 0.1808], ["O", 0.7895, 0.3612, 0.1076], ["Mg", 0.0395, 0.4309, 0.9757], ["O", 0.163, 0.2891, 0.5057], ["O", 0.9832, 0.443, 0.1357], ["Mg", 0.4856, 0.4292, 0.2306], ["Mg", 0.6923, 0.5062, 0.0629], ["Mg", 0.9344, 0.6094, 0.6353], ["O", 0.5895, 0.3299, 0.3387], ["O", 0.8035, 0.8476, 0.7058], ["P", 0.0966, 0.1829, 0.4862], ["P", 0.9547, 0.2601, 0.8512], ["Mg", 0.923, 0.3418, 0.595], ["O", 0.005, 0.4683, 0.5936], ["O", 0.8795, 0.3774, 0.3058], ["O", 0.5931, 0.5303, 0.4908], ["P", 0.6107, 0.6795, 0.1872], ["O", 0.128, 0.1319, 0.3731], ["Mg", 0.0457, 0.088, 0.2272], ["O", 0.7249, 0.939, 0.2332], ["O", 0.1315, 0.5348, 0.3342], ["Mg", 0.118, 0.4603, 0.4858], ["O", 0.564, 0.8109, 0.5288], ["O", 0.2776, 0.3649, 0.7179], ["O", 0.4223, 0.9541, 0.7071], ["P", 0.4501, 0.8374, 0.767], ["Mg", 0.7872, 0.5137, 0.8233], ["Mg", 0.8224, 0.1813, 0.0644], ["Mg", 0.6922, 0.7235, 0.4587], ["O", 0.5727, 0.8134, 0.8169], ["O", 0.3997, 0.6817, 0.4683], ["O", 0.5157, 0.999, 0.0676], ["O", 0.352, 0.881, 0.5017], ["P", 0.4405, 0.7787, 0.5378], ["O", 0.4015, 0.4443, 0.0834], ["O", 0.0843, 0.2692, 0.893], ["Mg", 0.731, 0.8509, 0.8486], ["Mg", 0.0139, 0.6042, 0.1612], ["O", 0.8949, 0.1772, 0.9197], ["O", 0.1218, 0.0941, 0.5863], ["O", 0.7922, 0.0313, 0.5917], ["O", 0.0598, 0.7541, 0.8554], ["Mg", 0.5438, 0.9135, 0.211], ["Mg", 0.9473, 0.0936, 0.6209], ["O", 0.5778, 0.1523, 0.4611], ["O", 0.9044, 0.3871, 0.8656], ["O", 0.4358, 0.4943, 0.6858], ["O", 0.4454, 0.3328, 0.4909], ["O", 0.2135, 0.4397, 0.9656], ["P", 0.6133, 0.0409, 0.0025], ["O", 0.901, 0.6253, 0.7973], ["Mg", 0.0158, 0.8421, 0.3073], ["O", 0.8077, 0.8321, 0.4946], ["P", 0.9061, 0.3551, 0.1844], ["O", 0.6555, 0.52, 0.9086], ["O", 0.7679, 0.3795, 0.5159], ["P", 0.3018, 0.4891, 0.6833], ["O", 0.5427, 0.2957, 0.8585], ["O", 0.3559, 0.499, 0.3207], ["O", 0.7815, 0.5947, 0.5493], ["P", 0.484, 0.19, 0.8274], ["O", 0.565, 0.0762, 0.873], ["Mg", 0.5642, 0.4448, 0.7973], ["O", 0.1835, 0.8561, 0.6604], ["O", 0.6631, 0.1446, 0.05], ["Mg", 0.2116, 0.7339, 0.7936], ["O", 0.5085, 0.7598, 0.1288], ["Mg", 0.2732, 0.9923, 0.6037], ["O", 0.9667, 0.2354, 0.1645], ["O", 0.1153, 0.8362, 0.4549], ["O", 0.2462, 0.6933, 0.2699], ["O", 0.427, 0.7465, 0.6681], ["O", 0.9756, 0.9162, 0.6022], ["O", 0.9614, 0.2128, 0.4916], ["Mg", 0.2434, 0.3036, 0.8678], ["Mg", 0.5061, 0.0661, 0.5804], ["P", 0.2897, 0.5125, 0.0409], ["Mg", 0.3743, 0.7758, 0.0175], ["O", 0.719, 0.6776, 0.1161], ["Mg", 0.3065, 0.1156, 0.3463], ["O", 0.3455, 0.108, 0.5149], ["O", 0.3669, 0.9422, 0.2688], ["P", 0.7056, 0.4917, 0.5589], ["O", 0.6291, 0.734, 0.3023], ["O", 0.9432, 0.2291, 0.7239], ["O", 0.4142, 0.2261, 0.3103], ["P", 0.8188, 0.0245, 0.2557], ["Mg", 0.2707, 0.8169, 0.3698], ["O", 0.5854, 0.5523, 0.191], ["O", 0.8877, 0.0297, 0.1443], ["Mg", 0.8168, 0.824, 0.1041], ["O", 0.24, 0.5768, 0.7547], ["O", 0.219, 0.0903, 0.1739]]}, "run_times": ["r²SCAN and HSE06 on the channel in our DFT code, 2 runs (3 to 12 atoms): 22 to 28 s each on 16 vCPUs (AMD EPYC, Intel Xeon).", "melt, quench and vibrations of the glass with PET-MAD, 6 runs (117 atoms): 2,552 to 2,746 s each on 4 vCPUs (AMD EPYC).", "r²SCAN relaxation of the glass in our DFT code, 6 runs (117 atoms): 123 to 1,277 s each on 16 vCPUs (AMD EPYC, Intel Xeon).", "levels of the glass in our DFT code, once with HSE06 and twice with dielectric-dependent PBE0, 6 runs (117 atoms): 252 to 378 s each on 16 vCPUs (AMD EPYC, Intel Xeon).", "melt and quench of the film with PET-MAD, 16 runs (142 atoms): 2,325 to 3,486 s each on 4 vCPUs (AMD EPYC).", "relaxation of the sheet on the film with PET-MAD and D3, 16 runs (178 atoms): 477 to 823 s each on 4 vCPUs (AMD EPYC, Intel Xeon).", "r²SCAN+rVV10 relaxation of the stack in our DFT code, 16 runs (178 atoms): 69 to 253 s each on 16 vCPUs (AMD EPYC, Intel Xeon)."]}